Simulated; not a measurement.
{"fragment": "Mo((CH3)3CN)2Cl2", "formula": "MoC8H18N2Cl2", "covered_by": "Al*, 25 in the cell, or 14.3 a nm²", "face": "Mo(110)", "about": "Part of a network of reactions for the thermal atomic layer deposition of Mo on itself. The slab was cut from the crystal at rev-vdW-DF2's lattice (a = 3.149 Å), and is 6.7 Å thick, with its lowest 50% of atoms held. In rev-vdW-DF2's tests of this slab with Cl, CO and an adatom, a finer k-mesh than the energies' moved an energy of adsorption by up to 0.03 eV (1.5%), a wider cell (where the site was the same) by 0.02 eV (0.8%), and more held layers by 0.02 eV (0.9%), where the percentages are of those energies' mean size. ", "method": "Plane-wave PAW DFT in our DFT code. rev-vdW-DF2 made the structures and vibrations, from starts that learned potentials proposed, and r²SCAN+rVV10, optB88-vdW and RPBE are single points on those structures. optB88-vdW is close kin to rev-vdW-DF2, so their agreement shows little. RPBE has no dispersion, so it binds large fragments too weakly, to the slab and to each other. A star marks what is adsorbed. Energies are electronic, with no zero-point energy unless they say so. PET-MAD ran with D3 dispersion. The slab is Mo100, with its lowest 50 atoms held, in a cell of 1.75 nm² by 27.5 Å, with a dipole correction. Its k-mesh is 2×2 shifted for structures and 3×3 for energies, which are extrapolated from a Gaussian smearing of 0.2 eV. Each energy had a search for lower electronic states. rev-vdW-DF2's also tested for a magnet, and the other methods have spin only where it found one. In a bond or a structure the slab's atoms are marked (s) and the layer's (l), and z is from the slab's highest atom under the layer alone. Atoms count as bonded within 1.22 times the sum of their covalent radii plus 0.1 Å, and hollows of different stacking aren't told apart. Wavenumbers are with the slab held still, so by the reduced mass the stretch of a bond to one of its atoms is too low, by up to about half where that atom is much the lighter. The layer is held still too, so the stretch of a heavy atom's bond to one of its light atoms can be several times too low. The layer serves as the surface. Its atoms stay near their places in the lowest arrangement found in which all touch the slab, and none of the slab's moves by over about 1.8 Å. Each energy is taken against that layer alone. Whatever the equation names is added to the whole layer. Whether such a layer would form, or last at a process's temperature, isn't tested here.", "the_layer_alone_in_rev-vdW-DF2": {"copies_by_their_bonds": {"Al to 3 Mo": 25}, "contacts_of_bonding_length_between_copies": {"Al–Al": 75}}, "known_errors": ["Against 9 binding energies of H, O and small molecules on Ru, Rh and Ir, derived from measurements, the mean absolute error was 0.33 eV (29% of the mean size) in rev-vdW-DF2, 0.49 (43%) in r²SCAN+rVV10, 0.33 (29%) in optB88-vdW and 0.29 (25%) in RPBE. In rev-vdW-DF2, all of them were too strong. RPBE's error is mostly that of NH₃ and two alkanes, which it binds too weakly or not at all. In rev-vdW-DF2, 7 differences between them of over 0.2 eV (0.61 on average) were 25% off, and 100% had the right sign. So rev-vdW-DF2 missed our pass mark (0.2 eV and 25%, with differences under 50% off and 85% right in sign). Trends between faces are barely tested. No measured case had a halogen, a precursor or a large ligand, or was on Mo or a compound.", "In all 26 whole reactions that were checked against tabulated enthalpies (of metal halides, carbonyls and RuO₄), all four methods put the way from the gaseous precursor to the film too far uphill, by a mean 1.6 to 1.9 eV a molecule (47% to 57% of the mean size). Their spread doesn't show this error, and how it's shared among the steps is unknown.", "That check is of clean faces. Among spectators only two values were checked, water's binding among O on Ru and CO's barrier to burning among O on Rh (with 0.44 of a layer, against the measured 0.5), and the mean absolute error was 0.18 eV (20% of the mean size) in rev-vdW-DF2, 0.33 (37%) in r²SCAN+rVV10, 0.18 (21%) in optB88-vdW and 0.27 (30%) in RPBE. These are too few for a pass.", "A lower arrangement may exist. A fragment that is no step's reactant has seldom had such a start.", "Of 161 random states and tops on covered faces, a search twice as long from another seed found one lower by over 0.1 eV for 29 (18%), by 1.12 eV at most, and only a higher one for 25. It found one for 1 of the 2 that had none.", "In 14 random cases with no spin in the narrower cells, VASP's r²SCAN+rVV10 gave the saddles' heights over their two ends within 0.008 eV of this program's on average (1.0% of their mean size), and 0.04 eV at worst."], "search": "The learned potential PET-MAD relaxed 112 starts, and then 96 changes to the lowest. The starts brought the free molecule down onto the layer, and as that could bond its centre to the surface, 72 more were docked. Another learned potential relaxed the lowest again, with more starts. DFT relaxed 4 of the proposed structures.", "reaction": "Mo((CH3)3CN)2Cl2(g) → Mo((CH3)3CN)2Cl2*", "its_energy_eV": {"covered": {"rev-vdW-DF2": -2.57, "r²SCAN+rVV10": -2.97, "optB88-vdW": -2.73, "RPBE": -0.07, "range": "2.90 eV, 139% of their mean size (0.40 eV without RPBE)", "signs": "agree"}, "clean": {"rev-vdW-DF2": -5.53, "r²SCAN+rVV10": -6.12, "optB88-vdW": -5.54, "RPBE": -2.32}}, "rise_from_the_clean_face_eV": {"rev-vdW-DF2": 2.96, "r²SCAN+rVV10": 3.15, "optB88-vdW": 2.81, "RPBE": 2.25, "range": "0.90 eV, 32% of their mean size (0.34 eV without RPBE)", "signs": "agree"}, "in_rev-vdW-DF2": {"bonded": "Mo to 3 Al; N to 2 Al; Cl to 1 Al (×2)", "bonded_on_the_clean_face": "Mo to 3 Mo; N to 1 Mo (×2); Cl to 3 Mo (×2)", "bonds_to_the_slab_Å": {"Mo1–Al(l)": [2.49, 2.73, 3.13], "N29–Al(l)": [1.96, 2.03], "Cl30–Al(l)": [2.33], "Cl31–Al(l)": [2.34]}, "own_bonds_Å": {"C2–C6": 1.54, "C6–C7": 1.54, "C6–C11": 1.54, "Mo1–N15": 1.74, "C6–N15": 1.45, "C16–C20": 1.53, "C20–C21": 1.53, "C20–C25": 1.54, "Mo1–N29": 2.13, "C20–N29": 1.53, "Mo1–Cl30": 2.7, "Mo1–Cl31": 2.56}, "bader_charge_e": -2.96, "bader_charges_e": {"Mo1": 0.59, "C2": 0.02, "C6": 0.38, "C7": 0.02, "C11": 0.03, "N15": -1.0, "C16": 0.01, "C20": 0.32, "C21": -0.0, "C25": 0.01, "N29": -1.7, "Cl30": -0.77, "Cl31": -0.79}, "work_function_eV": {"the_layer_alone": 4.58, "with_it": 3.93}, "structure_Å": "Mo1 0.00 0.00 4.33; C2 -1.88 3.27 5.92; H3 -1.79 3.74 4.94; H4 -2.78 2.64 5.92; H5 -2.01 4.06 6.68; C6 -0.62 2.44 6.25; C7 0.62 3.34 6.18; H8 0.51 4.18 6.89; H9 0.75 3.75 5.17; H10 1.53 2.77 6.44; C11 -0.75 1.83 7.66; H12 0.14 1.22 7.89; H13 -1.64 1.19 7.73; H14 -0.83 2.63 8.41; N15 -0.49 1.36 5.29; C16 -3.34 -0.52 5.75; H17 -2.82 0.45 5.78; H18 -3.75 -0.72 6.75; H19 -4.18 -0.43 5.05; C20 -2.38 -1.64 5.33; C21 -3.19 -2.94 5.24; H22 -4.04 -2.85 4.55; H23 -3.62 -3.16 6.23; H24 -2.57 -3.79 4.94; C25 -1.33 -1.86 6.43; H26 -1.83 -2.09 7.38; H27 -0.70 -0.97 6.59; H28 -0.67 -2.71 6.18; N29 -1.70 -1.25 4.02; Cl30 2.55 0.89 4.42; Cl31 1.40 -2.14 4.42; Al(l) 0.36 0.95 2.06; Al(l) 1.37 -1.74 2.12; Al(l) -2.16 0.20 2.67; Al(l) -1.37 -2.41 2.47; Al(l) 3.28 0.72 2.22"}, "doubts": ["Some of these results are doubtful; see the notes after them."], "notes_on_the_results": {"doubts": ["In rev-vdW-DF2 1 of 4 starts of Mo((CH3)3CN)2Cl2* didn't stay as they were. The lowest of those became Mo((CH3)3CN)2Cl* + Cl*, 0.16 eV below the given state, which may be short-lived.", "On PET-MAD 66 of 112 starts of Mo((CH3)3CN)2Cl2* broke up, so it may split as it lands. Its state is only the lowest that stayed whole.", "In rev-vdW-DF2 1 of 5 starts of Mo((CH3)3CN)2Cl2* on the clean face didn't stay as they were. The lowest of those became Mo((CH3)3CN)2Cl* + Cl*, 0.01 eV below the given state, which may be short-lived.", "On PET-MAD 58 of 112 starts of Mo((CH3)3CN)2Cl2* on the clean face broke up, so it may split as it lands. Its state is only the lowest that stayed whole."]}, "run_times": ["a search for a fragment's layers with the learned potential PET-MAD (129 atoms): 884 s on 16 vCPUs (AMD EPYC).", "anneals by molecular dynamics, and relaxations with a learned potential, and not DFT (125 atoms): 42 s on one shared H100.", "relaxations with a learned potential, and not DFT, 2 runs (125 to 156 atoms): 1 to 15 s each on one shared H100.", "rev-vdW-DF2 relaxation of a slab in our DFT code, 5 runs (125 to 156 atoms): 83 to 2,202 s each on 16 vCPUs (AMD EPYC, Intel Xeon).", "rev-vdW-DF2 single point on a slab in our DFT code, with a search for lower electronic states, 2 runs (125 atoms): 59 to 883 s each on 16 vCPUs (AMD EPYC, Intel Xeon).", "a search for a fragment's poses with the learned potential PET-MAD (156 atoms): 2,938 s on 16 vCPUs (AMD EPYC).", "a run of our DFT code that needed more memory, 4 runs (125 to 156 atoms): 258 to 1,861 s each on 16 vCPUs (AMD EPYC, Intel Xeon).", "rev-vdW-DF2 relaxation of a slab in our DFT code (156 atoms): 1,043 s on 32 vCPUs (AMD EPYC).", "rev-vdW-DF2 single point on a slab in our DFT code, with a search for lower electronic states, 3 runs (125 to 156 atoms): 333 to 355 s each on 32 vCPUs (AMD EPYC).", "r²SCAN+rVV10 single point on a slab in our DFT code, with a search for lower electronic states, 2 runs (125 to 156 atoms): 378 to 1,050 s each on 16 vCPUs (AMD EPYC, Intel Xeon).", "optB88-vdW single point on a slab in our DFT code, with a search for lower electronic states, 2 runs (125 to 156 atoms): 127 to 314 s each on 16 vCPUs (AMD EPYC, Intel Xeon).", "RPBE single point on a slab in our DFT code, with a search for lower electronic states, 2 runs (125 to 156 atoms): 136 to 370 s each on 16 vCPUs (Intel Xeon).", "rev-vdW-DF2 force constants of an adsorbate by finite differences in our DFT code, 6 runs (156 atoms): 1,381 to 2,963 s each on 16 vCPUs (AMD EPYC, Intel Xeon)."]}